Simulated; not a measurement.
{"formula": "RbNaTcCl6", "space_group": "P-31c", "property": "Bader charges", "method": {"name": "r²SCAN+rVV10, with Bader's analysis of the density", "program": "our DFT code", "known_error": "In our tests on over 100 crystals, our DFT code's and VASP's mean charges of an element differed by 0.01 e in the median, and by about 0.3 e at most, in perchlorates, where our DFT code's match a calculation with all the electrons."}, "notes": ["A Bader charge is not an oxidation state: in a salt it's usually smaller, and in an alloy it also counts how the atoms share the space.", "Our own script averages the atoms' charges, and gives any maximum of the density on a bond between two like atoms of a non-metal or metalloid to those atoms.", "The remaining notes are on the crystal's structure and ground state.", "Without a U, the gap in r²SCAN+rVV10 of a compound with moments on an open d shell can be several times too narrow.", "r²SCAN+rVV10 can choose the wrong magnetic order, or give one to a crystal that really has none."], "structure": {"cell": {"a": 6.774, "c": 13.61}, "sites": [["Rb", "2b", 0, 0, 0], ["Na", "2c", "1/3", "2/3", 0.25], ["Tc", "2d", "2/3", "1/3", 0.25], ["Cl", "12i", 0.0433, 0.3897, 0.6488]], "relaxed_in": "r²SCAN+rVV10", "starting_structure": "a calculated one from the Alexandria database"}, "values": {"mean_charges_e": {"Rb": 0.89, "Na": 0.88, "Tc": 1.75, "Cl": -0.59}, "mean_basin_volumes_Å3": {"Rb": 28.8, "Na": 9.1, "Tc": 12.4, "Cl": 33.6}}, "ground_state": {"method": "r²SCAN+rVV10", "program": "our DFT code", "energy_above_hull_meV_per_atom": 65, "magnetic_order": "antiferromagnetic"}, "notes_on_the_results": {"notes": ["The basins leave out 7% of the cell, where the density is under 0.001 electrons per bohr³."]}, "run_times": {"this_property": ["Our DFT code, r²SCAN+rVV10 single point with Bader charges (36 atoms, 54 k-points, spin-polarised): 95 s on 16 vCPUs (Intel Xeon)."]}}